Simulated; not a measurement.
{"formula": "Zr2RuRh", "space_group": "P4/mmm", "property": "plasma frequency and Fermi velocity", "method": {"name": "r²SCAN", "program": "The DFT code and BoltzTraP2 26.3.1", "known_error": "In our tests on 28 metals, its plasma frequencies missed the measured ones by 13% in the median and were mostly too high, most of all in the magnets Fe and FeSn, at 1.7 and 2.6 times the measured."}, "notes": ["BoltzTraP2 interpolated the bands from 1744 irreducible k-points. The sums over the Fermi surface are at 300 K, without spin–orbit coupling. The plasma frequency is Drude's, unscreened. All electrons are taken to have one mean free path λ, which isn't calculated. Correlations that make electrons heavier are left out."], "structure": {"cell": {"a": 4.615, "c": 3.28}, "sites": [["Zr", "2e", 0, 0.5, 0.5], ["Ru", "1a", 0, 0, 0], ["Rh", "1c", 0.5, 0.5, 0]], "relaxed_in": "r²SCAN", "starting_structure": "a calculated one from the Alexandria database"}, "values": {"plasma_frequency_eV": 5.58, "rms_fermi_velocity_1e5_m_per_s": 5.18, "resistivity_times_mean_free_path_1e-16_ohm_m2": 8.7, "lowest_plasma_frequency_eV": 5.54, "highest_plasma_frequency_eV": 5.66, "resistivity_times_mean_free_path_along_best_axis_1e-16_ohm_m2": 8.43, "resistivity_times_mean_free_path_along_worst_axis_1e-16_ohm_m2": 9.28}, "ground_state": {"method": "r²SCAN", "program": "dft", "energy_above_hull_meV_per_atom": 48, "magnetic_order": "none"}, "notes_on_the_results": {"notes": ["The plasma frequency is 5.54 eV in the ab plane and 5.66 along c, with a root mean square of 5.58. On their own k-mesh, these sums have 0.78 states per eV and atom at the Fermi level.", "The resistivity times λ is 8.43 × 10⁻¹⁶ Ω m² in the ab plane and 9.28 along c, with a harmonic mean of 8.70."]}, "run_times": {"this_property": ["r²SCAN single point with band energies, 6 runs (4 atoms, 576 k-points): from 9 s (bands at 320 k-points) to 17 s (bands at 660 k-points) on 4 vCPUs (Intel Xeon), summing to 76 s.", "r²SCAN single point with band energies (4 atoms, 576 k-points, bands at 1,744 k-points): 13 s on 16 vCPUs (Intel Xeon).", "BoltzTraP2, band interpolation and Boltzmann transport, 4 runs (4 atoms, 6 bands): from 9 s (110 irreducible k-points) to 33 s (1,744 irreducible k-points) on 4 vCPUs (AMD EPYC), summing to 63 s.", "Together these used 13 vCPU-minutes."]}}